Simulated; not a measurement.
{"material": "amorphous Y₀.₆Nb₀.₄O₁.₉ on GaAs", "family": "amorphous insulators on silicon, germanium and other cubic channels", "design": {"channel": "GaAs", "host": "Y", "guest": "Nb", "share": 0.4, "nitrogen": 0}, "what": "one cell of amorphous Y₀.₆Nb₀.₄O₁.₉", "formula": "Nb14Y20O65", "method": "Quenched from the melt with the learned potential PET-MAD, which also gave the vibrations, and relaxed with its cell in r²SCAN (our DFT code). The gap with vibrations is from one snapshot, so its difference from the gap at rest is noisy. A gap is at Γ. It passes over one filled level for every 20 anions, and up to as many empty ones that are spread over fewer than ten atoms. The optical permittivity is from r²SCAN in VASP.", "check_against_measurements": {"summary": "This method failed its check, against internal photoemission from one group on 12 channels and photoemission from seven groups on silicon. Between channels, a change in the insulator's conduction edge over the channel's valence edge was 0.68 eV off (root mean square), where 0.5 was allowed and predicting no change gives 0.70. A change of insulator was 0.69 eV off for electrons, against 0.64, and 0.87 for holes, against 0.92. Without silica, both were about twice as far off as predicting no change. Against internal photoemission, the conduction edges of insulators other than silica lay 0.5 eV too low on silicon, on average, and 0.5 eV too high on germanium. Barriers for holes were 0.7 eV too high on average, and Al₂O₃'s and HfO₂'s on silicon 0.9 to 2.3 eV too high. Nine of the alloy channels weren't compared, SiGe among them. The channel's gap, which the barrier for electrons subtracts, is unchecked, as are the density, the permittivity and the bonds.", "properties": {}}, "caveats": ["By our own rule, a cell is partly crystallised if its cations' strongest Bragg peak is over half a perfect crystal's. Glassy ones have 0.15 to 0.4 of it, and some lie between.", "The hybrid's gaps of these glasses can miss those of real films by about 2 eV either way. Silica's is 9.9 eV against a measured 8.9 (Afanas'ev and Stesmans, 2000)."], "quench_ps": 13.8, "partly_crystallised": false, "density_g_cm3": 4.365, "optical_permittivity_zz": 3.753, "gap_ev": {"r2scan": 3.898, "hse06": 5.0, "dielectric_dependent_pbe0": 5.923, "dielectric_dependent_pbe0_with_vibrations": 5.867}, "cations": {"Nb": {"anions_around": 5.214, "median_bond_angstrom": 1.944}, "Y": {"anions_around": 6.55, "median_bond_angstrom": 2.3}}, "largest_force_left_ev_angstrom": 0.044, "structure_from_learned_potential": {"lattice_angstrom": [[11.649, 0.0, 0.0], [0.0, 11.649, 0.0], [0.0, 0.0, 11.649]], "sites_fractional": [["O", 0.5278, 0.7514, 0.0912], ["Nb", 0.7313, 0.3629, 0.7287], ["Y", 0.0643, 0.6054, 0.0138], ["Nb", 0.0282, 0.322, 0.7122], ["O", 0.9927, 0.2543, 0.2591], ["O", 0.4641, 0.1094, 0.6562], ["O", 0.8284, 0.4104, 0.357], ["Nb", 0.0627, 0.7791, 0.233], ["Nb", 0.8004, 0.6844, 0.3884], ["Y", 0.3295, 0.4743, 0.324], ["O", 0.4524, 0.5823, 0.2243], ["O", 0.5127, 0.8034, 0.3319], ["Y", 0.6579, 0.9431, 0.3484], ["Y", 0.8686, 0.9504, 0.564], ["O", 0.2292, 0.4863, 0.1558], ["O", 0.0162, 0.9273, 0.2117], ["O", 0.8091, 0.5927, 0.5196], ["O", 0.7066, 0.007, 0.9766], ["Y", 0.6689, 0.4422, 0.4655], ["O", 0.9002, 0.788, 0.7016], ["Y", 0.7468, 0.5782, 0.9441], ["Nb", 0.5699, 0.6988, 0.2367], ["O", 0.3778, 0.7654, 0.914], ["O", 0.7308, 0.7623, 0.962], ["O", 0.7936, 0.0204, 0.1908], ["O", 0.5859, 0.4215, 0.6777], ["O", 0.4037, 0.3395, 0.8418], ["O", 0.4483, 0.458, 0.4724], ["O", 0.7839, 0.3436, 0.5842], ["Y", 0.8323, 0.3622, 0.1794], ["O", 0.673, 0.5915, 0.3324], ["O", 0.0775, 0.73, 0.8511], ["Y", 0.9865, 0.3641, 0.4413], ["O", 0.7907, 0.5239, 0.7466], ["O", 0.2352, 0.5714, 0.9287], ["O", 0.014, 0.4534, 0.6047], ["O", 0.5541, 0.196, 0.0209], ["Nb", 0.6896, 0.1179, 0.0937], ["O", 0.5224, 0.9934, 0.8284], ["O", 0.1545, 0.9196, 0.751], ["O", 0.7568, 0.8093, 0.4834], ["O", 0.2692, 0.1693, 0.5527], ["Y", 0.8285, 0.1036, 0.8467], ["O", 0.7966, 0.0415, 0.422], ["O", 0.7293, 0.7864, 0.2476], ["O", 0.1778, 0.2813, 0.0574], ["Nb", 0.4285, 0.5876, 0.5661], ["O", 0.3647, 0.7438, 0.619], ["O", 0.0228, 0.0036, 0.4761], ["Nb", 0.1195, 0.3637, 0.1799], ["O", 0.9582, 0.0233, 0.7199], ["O", 0.9534, 0.6975, 0.3424], ["Y", 0.5059, 0.1834, 0.8398], ["O", 0.5888, 0.627, 0.8212], ["O", 0.7124, 0.4862, 0.1039], ["O", 0.6794, 0.2136, 0.7852], ["O", 0.3089, 0.6289, 0.4482], ["O", 0.1795, 0.7256, 0.1346], ["O", 0.5794, 0.6265, 0.5507], ["Nb", 0.5828, 0.9762, 0.6732], ["O", 0.9214, 0.5813, 0.9099], ["O", 0.5807, 0.0721, 0.2305], ["O", 0.5966, 0.8221, 0.7108], ["O", 0.0832, 0.4494, 0.8092], ["O", 0.9979, 0.4506, 0.1217], ["Y", 0.9437, 0.0711, 0.3138], ["Y", 0.1235, 0.0705, 0.62], ["Y", 0.8318, 0.8655, 0.0766], ["Y", 0.3488, 0.6495, 0.064], ["O", 0.1493, 0.236, 0.7713], ["Nb", 0.3806, 0.0685, 0.518], ["Y", 0.7147, 0.686, 0.664], ["O", 0.4409, 0.3344, 0.2354], ["Nb", 0.5035, 0.4859, 0.8283], ["O", 0.955, 0.7243, 0.1184], ["Nb", 0.5296, 0.2166, 0.3025], ["O", 0.8084, 0.209, 0.0362], ["Nb", 0.0098, 0.8742, 0.8016], ["O", 0.5955, 0.2675, 0.4313], ["O", 0.9399, 0.9411, 0.9301], ["Y", 0.5593, 0.3841, 0.0825], ["O", 0.4087, 0.1209, 0.3689], ["O", 0.6644, 0.2705, 0.205], ["O", 0.1583, 0.3865, 0.3444], ["O", 0.0202, 0.2318, 0.5721], ["O", 0.8906, 0.2843, 0.7912], ["O", 0.1326, 0.7146, 0.613], ["Y", 0.5581, 0.8192, 0.9078], ["O", 0.3797, 0.5434, 0.7177], ["O", 0.6354, 0.409, 0.894], ["O", 0.275, 0.9405, 0.5302], ["Y", 0.2624, 0.7102, 0.79], ["Y", 0.9791, 0.5952, 0.731], ["Nb", 0.236, 0.7719, 0.5119], ["O", 0.5412, 0.9689, 0.5128], ["O", 0.4563, 0.5116, 0.9825], ["O", 0.1657, 0.7895, 0.3671], ["O", 0.7343, 0.0181, 0.687], ["Y", 0.2289, 0.3748, 0.8992]]}, "structure_after_r2scan": {"lattice_angstrom": [[11.726, -0.365, 0.364], [-0.365, 11.463, 0.088], [0.364, 0.088, 11.681]], "sites_fractional": [["O", 0.5302, 0.7488, 0.0946], ["Nb", 0.735, 0.362, 0.724], ["Y", 0.0574, 0.6247, 0.0126], ["Nb", 0.0327, 0.3385, 0.7], ["O", 0.977, 0.2662, 0.2551], ["O", 0.4653, 0.0978, 0.669], ["O", 0.8114, 0.4152, 0.3513], ["Nb", 0.0702, 0.7884, 0.2345], ["Nb", 0.7943, 0.678, 0.3828], ["Y", 0.3249, 0.4564, 0.3361], ["O", 0.4571, 0.5627, 0.2228], ["O", 0.5114, 0.788, 0.3385], ["Y", 0.6632, 0.9382, 0.3522], ["Y", 0.8731, 0.9519, 0.5614], ["O", 0.2398, 0.4903, 0.1721], ["O", 0.0467, 0.9424, 0.22], ["O", 0.7942, 0.5833, 0.5132], ["O", 0.7063, 0.0042, 0.9787], ["Y", 0.6515, 0.4324, 0.4703], ["O", 0.9046, 0.7908, 0.7009], ["Y", 0.749, 0.5752, 0.9374], ["Nb", 0.5694, 0.6897, 0.2375], ["O", 0.3853, 0.755, 0.9138], ["O", 0.7402, 0.7607, 0.9561], ["O", 0.7999, 0.0247, 0.1858], ["O", 0.5914, 0.4164, 0.6784], ["O", 0.4021, 0.3269, 0.845], ["O", 0.4427, 0.4507, 0.4803], ["O", 0.7818, 0.3371, 0.5762], ["Y", 0.8275, 0.3722, 0.1753], ["O", 0.6612, 0.5839, 0.3358], ["O", 0.0817, 0.7437, 0.849], ["Y", 0.961, 0.3748, 0.4412], ["O", 0.7941, 0.5271, 0.7438], ["O", 0.2258, 0.5683, 0.9408], ["O", 0.0008, 0.4683, 0.5958], ["O", 0.5543, 0.1882, 0.0299], ["Nb", 0.6903, 0.1168, 0.0946], ["O", 0.5311, 0.9871, 0.8349], ["O", 0.152, 0.9511, 0.7461], ["O", 0.7601, 0.8039, 0.4806], ["O", 0.2923, 0.1736, 0.5513], ["Y", 0.8295, 0.108, 0.8413], ["O", 0.8027, 0.039, 0.4199], ["O", 0.7306, 0.7816, 0.2459], ["O", 0.1615, 0.2991, 0.0526], ["Nb", 0.4226, 0.5833, 0.5717], ["O", 0.3623, 0.7362, 0.6204], ["O", 0.027, 0.0189, 0.47], ["Nb", 0.1127, 0.3769, 0.1828], ["O", 0.9561, 0.0301, 0.7134], ["O", 0.9496, 0.696, 0.3357], ["Y", 0.5042, 0.1739, 0.8528], ["O", 0.5941, 0.6237, 0.8219], ["O", 0.7068, 0.4913, 0.1028], ["O", 0.6803, 0.212, 0.7892], ["O", 0.3074, 0.6178, 0.4531], ["O", 0.1841, 0.7312, 0.1358], ["O", 0.5732, 0.6259, 0.557], ["Nb", 0.5878, 0.9784, 0.6753], ["O", 0.9264, 0.5654, 0.9103], ["O", 0.5864, 0.0594, 0.2333], ["O", 0.6039, 0.822, 0.7086], ["O", 0.1096, 0.4703, 0.7752], ["O", 0.0013, 0.4746, 0.1372], ["Y", 0.9501, 0.0779, 0.3067], ["Y", 0.1244, 0.0912, 0.6103], ["Y", 0.8303, 0.8681, 0.0741], ["Y", 0.3477, 0.6405, 0.0714], ["O", 0.1416, 0.2453, 0.7611], ["Nb", 0.3915, 0.0619, 0.5249], ["Y", 0.7155, 0.6832, 0.6598], ["O", 0.4321, 0.3156, 0.2449], ["Nb", 0.5047, 0.4767, 0.8307], ["O", 0.9613, 0.7476, 0.1173], ["Nb", 0.523, 0.2014, 0.3036], ["O", 0.8078, 0.219, 0.0314], ["Nb", 0.0123, 0.8876, 0.7981], ["O", 0.5738, 0.2486, 0.4383], ["O", 0.9421, 0.9547, 0.9271], ["Y", 0.5513, 0.3832, 0.09], ["O", 0.4079, 0.0862, 0.3646], ["O", 0.6585, 0.2699, 0.2058], ["O", 0.1434, 0.3827, 0.3488], ["O", 0.0264, 0.2475, 0.5645], ["O", 0.8909, 0.2978, 0.7833], ["O", 0.1317, 0.7145, 0.6167], ["Y", 0.5672, 0.814, 0.9102], ["O", 0.3788, 0.5332, 0.7287], ["O", 0.6305, 0.4037, 0.8954], ["O", 0.2813, 0.9328, 0.5347], ["Y", 0.2687, 0.6984, 0.7965], ["Y", 0.9835, 0.606, 0.7283], ["Nb", 0.2393, 0.7641, 0.508], ["O", 0.549, 0.972, 0.5154], ["O", 0.4476, 0.5008, 0.9831], ["O", 0.1649, 0.783, 0.3721], ["O", 0.7392, 0.0285, 0.6806], ["Y", 0.2262, 0.3782, 0.8851]]}, "run_times": ["r²SCAN and HSE06 on the channel's crystal in our DFT code (8 atoms): 46 s on 16 vCPUs (Intel Xeon).", "melt, quench and vibrations of the glass with PET-MAD, 6 runs (99 atoms): 999 to 1,893 s each on 4 vCPUs (AMD EPYC, Intel Xeon).", "r²SCAN relaxation of the glass in our DFT code, 6 runs (99 atoms): 93 to 601 s each on 16 vCPUs (AMD EPYC, Intel Xeon).", "levels of the glass in our DFT code, once with HSE06 and twice with dielectric-dependent PBE0, 6 runs (99 atoms): 321 to 788 s each on 16 vCPUs (AMD EPYC, Intel Xeon).", "melt and quench of the insulator on the channel with PET-MAD, 10 runs (222 atoms): 497 to 1,052 s each on 16 vCPUs (AMD EPYC, Intel Xeon).", "r²SCAN relaxation of the stack in our DFT code, 10 runs (222 atoms): 207 to 585 s each on 16 vCPUs (AMD EPYC, Intel Xeon)."]}